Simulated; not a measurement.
{"formula": "Ti5Bi4", "space_group": "I4/m", "property": "orbital make-up of the electronic states", "method": {"name": "r²SCAN, with Löwdin's projections of the states", "program": "our DFT code", "known_error": "In our tests on 61 crystals, our DFT code and VASP agreed within 0.05 eV on a centre and 1 point on a share nine times in ten, but another choice of orbitals often changes a share by 10 to 60% of itself, and typically moves a centre by 0.1 eV, or by 0.3 for an early metal's d and 0.7 for a metal's p."}, "notes": ["Our DFT code projects the states on free atoms' orbitals, made orthogonal by Löwdin's method, and our own script averages over energy, so counts and shares are approximate.", "A shell's centre is the mean energy of the middle 80% of its filled states, over all its element's atoms, and its marks are the means around their 10% and 90% points. Its count includes its share of the bonds, so a formally empty shell has one too.", "Energies are from the Fermi level, and states are counted down to −17 eV. A shell may have gaps between its marks, so its centre is a mean and needn't be a level. Weight in a distant band can pull a mark far out, and the centre too.", "Densities of states are of both spins, and are converged to about 5%, except beside narrow peaks and in dips. Those at the Fermi level are averaged over about 0.1 eV, so beside a steep edge they take in its tail.", "The rest of the states lies in shells that aren't named, such as most elements' outer s, or in no orbital, as between the atoms. Most metals' empty p shells aren't projected on, so their neighbours' counts and shares take in part of that weight.", "These states are calculated without spin–orbit coupling, which would split Bi 6p.", "The remaining notes are on the crystal's structure and ground state.", "r²SCAN can give a metal moments that are too large, or that the real one lacks, and can choose the wrong order."], "values": {"filled_shells": {"Ti 3d": {"electrons_per_atom": 2.9, "centre_eV": -1.49, "lower_mark_eV": -3.7, "upper_mark_eV": -0.4}, "Bi 6s": {"electrons_per_atom": 1.7, "centre_eV": -11.05, "lower_mark_eV": -11.8, "upper_mark_eV": -8.1}, "Bi 6p": {"electrons_per_atom": 3.7, "centre_eV": -2.66, "lower_mark_eV": -4.5, "upper_mark_eV": -1.1}}, "states_at_the_fermi_level_per_eV_per_atom": 0.54, "mean_states_per_eV_per_atom_in_ranges_from_the_fermi_level": {"−1.5 to 0 eV": 0.82, "−0.3 to 0 eV": 0.53, "0 to 0.3 eV": 0.51, "0 to 1.5 eV": 1.03}, "shares_at_the_fermi_level_percent": {"Ti 3d": 85, "Bi 6p": 9, "Bi 6s": 1, "the rest": 5}, "states_at_the_fermi_level_per_eV_per_atom_of_its_element": {"Ti 3d": 0.82, "Bi 6s": 0.007, "Bi 6p": 0.11}}, "structure": {"cell": {"a": 10.535, "c": 3.886}, "sites": [["Ti", "2a", 0, 0, 0], ["Ti", "8h", 0.3167, 0.3873, 0], ["Bi", "8h", 0.0637, 0.2818, 0]], "relaxed_in": "r²SCAN", "starting_structure": "a calculated one from the Alexandria database"}, "ground_state": {"method": "r²SCAN", "program": "our DFT code", "energy_above_hull_meV_per_atom": 0, "magnetic_order": "ferromagnetic"}, "notes_on_the_results": {"notes": ["Within 1.5 eV of the Fermi level the density of states, per eV and atom and averaged over about 0.1 eV, is highest (1.44) at the upper end of that range. Within 1.5 eV of the Fermi level it is lowest (0.48) at +0.15 eV."]}, "run_times": {"this_property": ["Our DFT code, r²SCAN single point with density of states (9 atoms, 10×10×10 k-mesh, 18×18×18 k-mesh for the density of states, spin-polarised): 3.4 min on 16 vCPUs (AMD EPYC)."]}}